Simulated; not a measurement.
{"formula": "Ba3AgPdO6", "space_group": "R-3c", "property": "electric field gradients and quadrupole couplings", "method": {"name": "r²SCAN", "program": "dft", "known_error": "In our tests on 74 crystals, none a known magnet or with a U, 83 quadrupole couplings lay typically 10% from the measured ones, but small ones can be far off, and in four salts with nearly degenerate d orbitals Fe's Mössbauer splittings were mostly 1.6 to 3 times too large."}, "notes": ["The gradients are for atoms at rest. Vzz is the tensor's principal value of largest size. A coupling is the size of eQVzz/h, for the isotope's tabulated quadrupole moment Q (Stone, IAEA, INDC(NDS)-0833, 2021).", "The gradients are those of the magnetic state, whose order, uneven filling of the orbitals or slight distortion can give a site a gradient or an asymmetry that the structure's symmetry forbids. Where it makes a site's atoms differ, the largest is given. An NQR line leaves out the hyperfine field of that order, which would split it.", "The remaining notes are on the crystal's structure and ground state.", "Without a U, r²SCAN can turn an insulating oxide or halide with moments into a metal.", "r²SCAN can give a metal moments that are too large, or that the real one lacks, and can choose the wrong order."], "caution": "Some of these results are doubtful; see the notes after them.", "structure": {"cell": {"a": 10.071, "c": 12.023}, "sites": [["Ag", "6a", 0, 0, 0.25], ["Ba", "18e", 0.3585, 0, 0.25], ["Pd", "6b", 0, 0, 0], ["O", "36f", 0.0156, 0.1673, 0.3984]], "relaxed_in": "r²SCAN", "starting_structure": "a guess, made by putting other elements into another crystal's structure, and relaxing or resizing it with learned potentials"}, "values": {"sites": {"Ag": {"Vzz_1e21_V_per_m2": -3.86, "asymmetry": 0.0}, "Ba": {"Vzz_1e21_V_per_m2": -9.92, "asymmetry": 0.86, "isotope": "137Ba", "quadrupole_coupling_size_MHz": 56.6, "highest_NQR_line_MHz": 31.6}, "Pd": {"Vzz_1e21_V_per_m2": null}, "O": {"Vzz_1e21_V_per_m2": 9.77, "asymmetry": 0.78, "Vzz_axis": "towards a neighbouring Pd", "isotope": "17O", "quadrupole_coupling_size_MHz": 6.05, "highest_NQR_line_MHz": 1.66}}}, "ground_state": {"method": "r²SCAN", "program": "dft", "energy_above_hull_meV_per_atom": 13, "magnetic_order": "ferromagnetic", "kind_of_order_is_decided_in_this_method": false}, "notes_on_the_results": {"notes": ["In 10²¹ V/m², Vzz comes out as −2.02 (asymmetry 0.00) at Pd. That isn't given as a value, since it's what is left of large parts that cancel, on which our codes have disagreed.", "By Löwdin's projections, O's p orbital along the axis of Vzz holds 1.48 electrons, and the two across it 1.72 each on average. These counts move charge from anions to cations, so they compare only between sites with like neighbours, and to about 0.03 electron. In our tests such counts followed large changes of a gradient, but not always those of about 10%.", "At Ag and Ba, a coarser mesh of k-points may change the gradient by up to a quarter, or by 0.04 × 10²¹ V/m² where it is small.", "Where the asymmetry is near 1, Vzz's sign and axis say little.", "The remaining notes are on the crystal's structure and ground state.", "The magnetic order is undecided, since the lowest states are too close to rank with confidence.", "The Ag ions lie on a symmetry axis and, by a rough count from the net moment, may have their d level partly filled. Uniform strains that split it led to no clearly lower state, but no run started from a Jahn–Teller distortion that alternates from ion to ion. So r²SCAN could have missed a gap that needs such a distortion, or an order of the orbitals or charges.", "The ground state's Fermi level lies about 0.3 eV below a gap of about 1.5 eV, with 2 holes between them for every 22 atoms."]}, "run_times": {"this_property": ["r²SCAN single point with electric field gradients, 2 runs (22 atoms, spin-polarised): 34 s (256 k-points) and 1.8 min (9×9×9 k-mesh) on 16 vCPUs (AMD EPYC).", "r²SCAN single point (22 atoms, 256 k-points, spin-polarised): 47 s on 16 vCPUs (AMD EPYC).", "Together these used 50 vCPU-minutes."]}}